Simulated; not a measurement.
{"formula": "Ca2Au5Ga3", "space_group": "P-4m2", "property": "electric field gradients and quadrupole couplings", "method": {"name": "r²SCAN", "program": "dft", "known_error": "These runs use's own PAW data, which differ from the ground state's."}, "notes": ["The gradients are for atoms at rest. Vzz is the tensor's principal value of largest size. A coupling is the size of eQVzz/h, for the isotope's tabulated quadrupole moment Q (Stone, IAEA, INDC(NDS)-0833, 2021). A site's number counts its element's sites in the structure's order.", "Spin–orbit coupling is left out, which can move the gradients at and beside Au. In our tests it moved some heavy elements' by next to nothing, and Bi's in Bi₂Se₃ by over half."], "caution": "Some of these results are doubtful; see the notes after them.", "values": {"sites": {"Ca": {"Vzz_1e21_V_per_m2": 1.33, "asymmetry": 0.08, "isotope": "43Ca", "quadrupole_coupling_size_MHz": 1.31, "highest_NQR_line_MHz": 0.281}, "Au1": {"Vzz_1e21_V_per_m2": 10.1, "asymmetry": 0.0, "Vzz_axis": "along c", "isotope": "197Au", "quadrupole_coupling_size_MHz": 134, "highest_NQR_line_MHz": 67.0}, "Au2": {"Vzz_1e21_V_per_m2": 10.3, "asymmetry": 0.0, "Vzz_axis": "along c", "isotope": "197Au", "quadrupole_coupling_size_MHz": 136, "highest_NQR_line_MHz": 68.2}, "Au3": {"Vzz_1e21_V_per_m2": -9.23, "asymmetry": 0.0, "Vzz_axis": "along c", "isotope": "197Au", "quadrupole_coupling_size_MHz": 122, "highest_NQR_line_MHz": 61.1}, "Au4": {"Vzz_1e21_V_per_m2": -24.7, "asymmetry": 0.0, "Vzz_axis": "along c (towards a neighbouring Ga)", "isotope": "197Au", "quadrupole_coupling_size_MHz": 327, "highest_NQR_line_MHz": 164}, "Ga1": {"Vzz_1e21_V_per_m2": -4.45, "asymmetry": 0.0, "isotope": "69Ga", "quadrupole_coupling_size_MHz": 18.4, "highest_NQR_line_MHz": 9.2}, "Ga2": {"Vzz_1e21_V_per_m2": -3.45, "asymmetry": 0.37, "isotope": "69Ga", "quadrupole_coupling_size_MHz": 14.3, "highest_NQR_line_MHz": 7.3}}}, "structure": {"cell": {"a": 4.181, "c": 11.707}, "sites": [["Ca", "2g", 0, 0.5, 0.2493], ["Au", "1a", 0, 0, 0], ["Au", "1b", 0.5, 0.5, 0], ["Au", "1c", 0.5, 0.5, 0.5], ["Au", "2g", 0, 0.5, 0.8402], ["Ga", "1d", 0, 0, 0.5], ["Ga", "2g", 0, 0.5, 0.6305]], "relaxed_in": "r²SCAN", "starting_structure": "a calculated one from the Alexandria database"}, "ground_state": {"method": "r²SCAN", "program": "dft", "energy_above_hull_meV_per_atom": 78, "magnetic_order": "none"}, "notes_on_the_results": {"notes": ["By Löwdin's projections in the DFT code, Au1's d orbitals hold 9.76 electrons, and dxy + dx²−y² − (dxz + dyz)/2 − dz² is 0.00, with z along the axis of Vzz; Au2's d orbitals hold 9.75 electrons, and dxy + dx²−y² − (dxz + dyz)/2 − dz² is +0.01, with z along the axis of Vzz; Au4's d orbitals hold 9.68 electrons, and dxy + dx²−y² − (dxz + dyz)/2 − dz² is +0.07, with z along the axis of Vzz. These counts move charge from anions to cations, so they compare only between sites with like neighbours, and to about 0.03 electron. A positive imbalance makes Vzz more positive, but uneven p orbitals, which aren't counted, often outweigh it.", "The gradient at Au1, Au2, Au3 and Au4 is less sure than the known error says. Those of linear gold(I) were 11 to 38% too small, and those of square-planar gold(III) up to 1.9 mm/s off, most of all where the measured one is near zero.", "At Ca, Ga1 and Ga2, a coarser mesh of k-points may change the gradient by up to a quarter, or by 0.04 × 10²¹ V/m² where it is small."]}, "run_times": {"this_property": ["r²SCAN single point with electric field gradients (10 atoms, 1,960 k-points): 2.1 min on 4 vCPUs (Intel Xeon).", "r²SCAN single point with electric field gradients on a coarser k-mesh as a check (10 atoms, 968 k-points): 2.4 min on 4 vCPUs (Intel Xeon).", "r²SCAN single point (10 atoms, 432 k-points): 98 s on 4 vCPUs (Intel Xeon).", "Together these used 25 vCPU-minutes."]}}